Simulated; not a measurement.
{"formula": "Mg2Ir3Si", "space_group": "R-3m", "property": "electric field gradients and quadrupole couplings", "method": {"name": "r²SCAN", "program": "dft", "known_error": "These runs use's own PAW data, which differ from the ground state's."}, "notes": ["The gradients are for atoms at rest. Vzz is the tensor's principal value of largest size. A coupling is the size of eQVzz/h, for the isotope's tabulated quadrupole moment Q (Stone, IAEA, INDC(NDS)-0833, 2021).", "Spin–orbit coupling is left out, which can move the gradients at and beside Ir. In our tests it moved some heavy elements' by next to nothing, and Bi's in Bi₂Se₃ by over half."], "caution": "Some of these results are doubtful; see the notes after them.", "structure": {"cell": {"a": 5.358, "c": 11.208}, "sites": [["Mg", "6c", 0, 0, 0.3751], ["Ir", "9d", 0.5, 0, 0.5], ["Si", "3a", 0, 0, 0]], "relaxed_in": "r²SCAN", "starting_structure": "a calculated one from the Alexandria database"}, "values": {"sites": {"Mg": {"Vzz_1e21_V_per_m2": -1.02, "asymmetry": 0.0, "isotope": "25Mg", "quadrupole_coupling_size_MHz": 4.89, "highest_NQR_line_MHz": 1.47}, "Ir": {"Vzz_1e21_V_per_m2": -29.9, "asymmetry": 0.03, "Vzz_axis": "at 41° to its shortest bond (to Si)", "isotope": "191Ir", "quadrupole_coupling_size_MHz": 589, "highest_NQR_line_MHz": 295}, "Si": {"Vzz_1e21_V_per_m2": -4.37, "asymmetry": 0.0}}}, "ground_state": {"method": "r²SCAN", "program": "dft", "energy_above_hull_meV_per_atom": 85, "magnetic_order": "none"}, "notes_on_the_results": {"notes": ["Among the atoms of Ir, Vzz lies along 3 different directions.", "By Löwdin's projections in the DFT code, Ir's d orbitals hold 8.30 electrons, and dxy + dx²−y² − (dxz + dyz)/2 − dz² is +0.33, with z along the axis of Vzz. These counts move charge from anions to cations, so they compare only between sites with like neighbours, and to about 0.03 electron. A positive imbalance makes Vzz more positive, but uneven p orbitals, which aren't counted, often outweigh it.", "The gradient at Ir is less sure than the known error says.", "At Mg and Si, a coarser mesh of k-points may change the gradient by up to a quarter, or by 0.04 × 10²¹ V/m² where it is small.", "The remaining notes are on the crystal's structure and ground state.", "The crystal lies 85 meV per atom above another structure of this formula, one built by analogy with a form of Mg₂Ir₃Sn, in space group Cmmm."]}, "run_times": {"this_property": ["r²SCAN single point with electric field gradients (6 atoms, 17×17×17 k-mesh): 42 s on 4 vCPUs (Intel Xeon).", "r²SCAN single point with electric field gradients on a coarser k-mesh as a check (6 atoms, 13×13×13 k-mesh): 15 s on 4 vCPUs (Intel Xeon).", "r²SCAN single point (6 atoms, 10×10×10 k-mesh): 12 s on 4 vCPUs (AMD EPYC).", "Together these used 4.6 vCPU-minutes."]}}